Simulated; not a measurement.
{"formula": "Pb5Cu(SeO3)4Cl4", "space_group": "C2/c", "property": "effective masses", "method": {"name": "r²SCAN without spin–orbit coupling or phonons, as the bare bands' conductivity masses, averaged over each edge's carriers at 300 K", "program": "The DFT code and BoltzTraP2 26.3.1"}, "notes": ["A carrier's mass is the harmonic mean over directions.", "The distance to the next band is the least at one k-point, among the states within 0.1 eV of the edge.", "The masses are averaged over magnetic domains.", "The moments are held in their order, which a real crystal may have lost at 300 K. Another order, even of nearly the same energy, can halve or double a heavy mass.", "Values are capped at 50 mₑ. A heavier mass is only rough, and the interpolation's noise can make it far too light.", "The remaining notes are on the crystal's structure and ground state.", "r²SCAN can choose the wrong magnetic order, or give one to a crystal that really has none."], "caution": "Some of these results are doubtful; see the notes after them.", "structure": {"cell": {"a": 24.939, "b": 5.447, "c": 14.182, "beta": 101.98}, "sites": [["Pb", "4e", 0, 0.0643, 0.25], ["Pb", "8f", 0.1086, 0.4331, 0.6772], ["Pb", "8f", 0.2309, 0.016, 0.1309], ["Cu", "4a", 0, 0, 0], ["Se", "8f", 0.0445, 0.4873, 0.9172], ["Se", "8f", 0.1653, 0.0093, 0.3254], ["Cl", "8f", 0.1103, 0.0205, 0.5392], ["Cl", "8f", 0.2067, 0.4975, 0.0392], ["O", "8f", -0.0001, 0.2392, 0.892], ["O", "8f", 0.0055, 0.2869, 0.0883], ["O", "8f", 0.0616, 0.4571, 0.3107], ["O", "8f", 0.1005, 0.0502, 0.765], ["O", "8f", 0.1855, 0.2527, 0.2654], ["O", "8f", 0.1957, 0.2236, 0.7709]], "relaxed_in": "r²SCAN", "starting_structure": "a measured one from the Crystallography Open Database"}, "values": {"electron_mass_mₑ": 14, "electron_masses_by_direction_mₑ": {"along b": 4.8, "along c": "over 50", "normal to the bc plane": "over 50"}, "electron_density_of_states_mass_mₑ": 11, "effective_density_of_conduction_states_at_300_K_per_cm3": 8.8e+20, "distance_to_the_next_conduction_band_of_its_spin_eV": 0.0, "hole_mass_mₑ": 16, "hole_masses_by_direction_mₑ": {"at 4° from a": 6.2, "along b": "over 50", "at 4° from the normal to the ab plane": "over 50"}, "hole_density_of_states_mass_mₑ": 9.3, "effective_density_of_valence_states_at_300_K_per_cm3": 7.1e+20, "distance_to_the_next_valence_band_of_its_spin_eV": 0.0}, "ground_state": {"method": "r²SCAN", "program": "dft", "energy_above_hull_meV_per_atom": 0, "magnetic_order": "antiferromagnetic"}, "notes_on_the_results": {"notes": ["Electrons: 4.82 mₑ along b, 1100 along c and 36000 normal to the bc plane, with a harmonic mean of 14.4. Their density-of-states mass, with all bands and valleys, is 10.7 mₑ. Two bands of one spin meet at the edge.", "Holes: 6.24 mₑ at 4° from a, 80 along b and 96 at 4° from the normal to the ab plane, with a harmonic mean of 16.4. Their density-of-states mass, with all bands and valleys, is 9.26 mₑ. At the edge's own wavevector, the next band of its spin lies 0.03 eV lower. Among the states within 0.1 eV of the edge, that vertical distance falls to zero.", "The gap of these bands, 1.28 eV, is well under HSE06's, 3.29, but HSE06 can overstate the gaps of such compounds, so either may be the nearer.", "The magnetic cell is twice as large as the crystal's primitive cell. That folds the bands, so the next band can be the same one, brought from another wavevector.", "The remaining notes are on the crystal's structure and ground state.", "Without a U, the gap in r²SCAN of a compound with moments on an open d shell can be several times too narrow."], "on_the_method": {"known_error": "We have no test on magnets or on bands as narrow as its electrons' and holes', whose masses depend strongly on the functional, and whose real carriers often hop as small polarons."}}, "run_times": {"this_property": ["r²SCAN single point with band energies, 10 runs (104 atoms, 30 k-points, spin-polarised): from 2.4 min (bands at 1 k-point) to 37 min (bands at 104 k-points) on 32 vCPUs, summing to 3.6 h.", "BoltzTraP2, band interpolation and Boltzmann transport (104 atoms, 18 bands, 143 irreducible k-points): 3 s on 4 vCPUs (AMD EPYC).", "Together these used 114 vCPU-hours."]}}